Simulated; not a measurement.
{"formula": "GdPoI", "space_group": "Pmmn", "property": "electric field gradients and quadrupole couplings", "method": {"name": "r²SCAN+rVV10", "program": "dft", "known_error": "In our tests on 74 crystals, none a known magnet or with a U, 83 quadrupole couplings lay typically 10% from the measured ones, but small ones can be far off, and in four salts with nearly degenerate d orbitals Fe's Mössbauer splittings were mostly 1.6 to 3 times too large."}, "notes": ["The gradients are for atoms at rest. Vzz is the tensor's principal value of largest size. A coupling is the size of eQVzz/h, for the isotope's tabulated quadrupole moment Q (Stone, IAEA, INDC(NDS)-0833, 2021).", "Spin–orbit coupling is left out, which can move the gradients at and beside Gd, Po and I. In our tests it moved some heavy elements' by next to nothing, and Bi's in Bi₂Se₃ by over half.", "The gradient at Gd is less sure than the known error says: in our tests on three metals, Gd's was 0.4 to 1.6 times the measured one.", "We haven't compared a gradient at Po with measurement, so the known error doesn't cover it.", "The gradients are those of the magnetic state, whose order, uneven filling of the orbitals or slight distortion can give a site a gradient or an asymmetry that the structure's symmetry forbids. Where it makes a site's atoms differ, the largest is given. An NQR line leaves out the hyperfine field of that order, which would split it.", "The remaining notes are on the crystal's structure and ground state.", "Nearly all the compounds of Po from which the hull is built are copies of like elements' compounds, so a missing competing phase is likelier than usual.", "Without spin–orbit coupling, the gap in r²SCAN+rVV10 of a compound of Pb, Bi or Po can be far wider than the real one, as it is in PbTe and Bi₂Te₃.", "With spin–orbit coupling a gap in r²SCAN+rVV10 is usually too narrow, so it needn't be nearer the real one than the gap without.", "r²SCAN+rVV10 can choose the wrong magnetic order, or give one to a crystal that really has none."], "caution": "The crystal's structure or ground state is in some doubt; see the notes after the results.", "values": {"sites": {"Gd": {"Vzz_1e21_V_per_m2": 4.77, "asymmetry": 0.05, "isotope": "155Gd", "quadrupole_coupling_size_MHz": 146, "highest_NQR_line_MHz": 73.2}, "Po": {"Vzz_1e21_V_per_m2": 5.38, "asymmetry": 0.71}, "I": {"Vzz_1e21_V_per_m2": -14.1, "asymmetry": 0.2, "Vzz_axis": "along b", "isotope": "127I", "quadrupole_coupling_size_MHz": 235, "highest_NQR_line_MHz": 70.0}}}, "structure": {"origin_choice": 2, "cell": {"a": 4.4, "b": 6.295, "c": 8.687}, "sites": [["Gd", "2a", 0.25, 0.25, 0.1358], ["Po", "2b", 0.25, 0.75, 0.1296], ["I", "2b", 0.25, 0.75, 0.6187]], "relaxed_in": "r²SCAN+rVV10", "starting_structure": "a guess, made by putting other elements into another crystal's structure, with its cell estimated from like compounds, by learned potentials and a fit to DFT's volumes"}, "ground_state": {"method": "r²SCAN+rVV10", "program": "dft", "energy_above_hull_meV_per_atom": 9, "magnetic_order": "antiferromagnetic"}, "notes_on_the_results": {"notes": ["By Löwdin's projections, I's p orbital along the axis of Vzz holds 1.84 electrons, and the two across it 1.73 each on average. These counts move charge from anions to cations, so they compare only between sites with like neighbours, and to about 0.03 electron. In our tests an imbalance of under 0.2 electron followed the gradient poorly.", "The remaining notes are on the crystal's structure and ground state.", "The crystal's relaxation moved far from the starting structure."]}, "run_times": {"this_property": ["r²SCAN+rVV10 single point with electric field gradients (12 atoms, 72 k-points, spin-polarised): 71 s on 16 vCPUs (Intel Xeon).", "r²SCAN+rVV10 single point (12 atoms, 72 k-points, spin-polarised): 76 s on 16 vCPUs (Intel Xeon).", "Together these used 39 vCPU-minutes."]}}